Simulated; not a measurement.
{"formula": "TbAl3Cl12", "space_group": "P3_112", "property": "orbital make-up of the electronic states", "method": {"name": "r²SCAN+rVV10, with Löwdin's projections of the states", "program": "our DFT code", "known_error": "In our tests on 61 crystals, our DFT code and VASP agreed within 0.05 eV on a centre and 1 point on a share nine times in ten, but another choice of orbitals often changes a share by 10 to 60% of itself, and typically moves a centre by 0.1 eV, or by 0.3 for an early metal's d and 0.7 for a metal's p."}, "notes": ["Our DFT code projects the states on free atoms' orbitals, made orthogonal by Löwdin's method, and our own script averages over energy, so counts and shares are approximate.", "A shell's centre is the mean energy of the middle 80% of its filled states, over all its element's atoms, and its marks are the means around their 10% and 90% points. Its count includes its share of the bonds, so a formally empty shell has one too.", "Energies are from the valence-band top, and states are counted down to −17 eV. A shell may have gaps between its marks, so its centre is a mean and needn't be a level. Weight in a distant band can pull a mark far out, and the centre too.", "The shares of the highest filled and the lowest empty state are means over any states that are degenerate with them. Those within 0.3 eV can differ, since a flatter band nearby can outweigh that state.", "The rest of the states lies in shells that aren't named, such as most elements' outer s, or in no orbital, as between the atoms. Most metals' empty p shells aren't projected on, so their neighbours' counts and shares take in part of that weight.", "The d shell of Tb is wide enough to take in part of the neighbours' states, so its weight in the filled states can be too high.", "The remaining notes are on the crystal's structure and ground state.", "Tb is calculated as trivalent, with its 4f electrons held in the core, so their moment and levels are left out. Its PAW file is pslibrary's, regenerated with an added f projector that was set by agreement with VASP.", "The gap in r²SCAN+rVV10 is usually too narrow, but the 4f levels that are left out, above all Pr's and Tb's, can really lie inside a wide gap, and make the real one narrower still."], "structure": {"cell": {"a": 10.34, "c": 15.33}, "sites": [["Tb", "3a", 0.1691, 0.8309, "1/3"], ["Al", "3b", 0.9281, 0.0719, "5/6"], ["Al", "6c", 0.0299, 0.4423, 0.2654], ["Cl", "6c", 0.0097, 0.1754, 0.5145], ["Cl", "6c", 0.0207, 0.4787, 0.6087], ["Cl", "6c", 0.1577, 0.3384, 0.2845], ["Cl", "6c", 0.1611, 0.504, 0.8044], ["Cl", "6c", 0.2805, 0.1306, 0.3852], ["Cl", "6c", 0.5006, 0.1814, 0.8755]], "relaxed_in": "r²SCAN+rVV10", "starting_structure": "a calculated one from the Materials Project"}, "values": {"filled_shells": {"Tb 5d": {"electrons_per_atom": 1.6, "centre_eV": null, "lower_mark_eV": null, "upper_mark_eV": -1.5}, "Al 3p": {"electrons_per_atom": 1.4, "centre_eV": null, "lower_mark_eV": null, "upper_mark_eV": -1.6}, "Cl 3p": {"electrons_per_atom": 5.4, "centre_eV": -1.83, "lower_mark_eV": -3.8, "upper_mark_eV": -0.3}}, "shares_within_0.3_eV_of_the_valence_band_top_percent": {"Cl 3p": 98, "Al 3p": 1, "the rest": 1}, "shares_within_0.3_eV_of_the_conduction_band_bottom_percent": {"Tb 5d": 84, "Cl 3p": 9, "Al 3p": 1, "the rest": 6}, "shares_of_the_highest_filled_state_percent": {"Cl 3p": 99, "Al 3p": 1, "the rest": 1}, "shares_of_the_lowest_empty_state_percent": {"Tb 5d": 85, "Cl 3p": 8, "Al 3p": 1, "the rest": 6}}, "ground_state": {"method": "r²SCAN+rVV10", "program": "our DFT code", "energy_above_hull_meV_per_atom": 39, "magnetic_order_without_4f_moments": "none"}, "notes_on_the_results": {"notes": ["Part of Tb 5d lies far down, among the s bands, which pull its lower mark down to −14.4 eV, and can pull its centre too, which comes out at −4.15 eV, so neither is given as a value.", "Part of Al 3p lies far down, among the s bands, which pull its lower mark down to −14.6 eV, and can pull its centre too, which comes out at −7.45 eV, so neither is given as a value."]}, "run_times": {"this_property": ["Our DFT code, r²SCAN+rVV10 single point with density of states (48 atoms, 3×3×3 k-mesh, 196-point k-mesh for the density of states): 5.5 min on 16 vCPUs (Intel Xeon)."]}}